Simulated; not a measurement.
{"formula": "Rh3As2", "space_group": "P2_1/m", "property": "electric field gradients and quadrupole couplings", "method": {"name": "r²SCAN", "program": "dft", "known_error": "In our tests on 74 crystals, 83 quadrupole couplings of various elements lay typically 10% from the measured ones, and within 25% four times in five, though small ones can be far off."}, "notes": ["The gradients are for atoms at rest. Vzz is the tensor's principal value of largest size. A coupling is the size of eQVzz/h, for the isotope's tabulated quadrupole moment Q (Stone, IAEA, INDC(NDS)-0833, 2021). A site's number counts its element's sites in the structure's order."], "caution": "Some of these results are doubtful; see the notes after them.", "values": {"sites": {"Rh1": {"Vzz_1e21_V_per_m2": 1.89, "asymmetry": 0.66}, "Rh2": {"Vzz_1e21_V_per_m2": -4.22, "asymmetry": 0.47}, "Rh3": {"Vzz_1e21_V_per_m2": 3.68, "asymmetry": 0.62}, "As1": {"Vzz_1e21_V_per_m2": -9.7, "asymmetry": 0.94, "Vzz_axis": "towards a neighbouring Rh", "isotope": "75As", "quadrupole_coupling_size_MHz": 72.9, "highest_NQR_line_MHz": 41.5}, "As2": {"Vzz_1e21_V_per_m2": -8.15, "asymmetry": 0.37, "Vzz_axis": "at 19° to its shortest bond (to Rh)", "isotope": "75As", "quadrupole_coupling_size_MHz": 61.3, "highest_NQR_line_MHz": 31.4}}}, "structure": {"cell": {"a": 6.034, "b": 3.794, "c": 7.874, "beta": 102.49}, "sites": [["Rh", "2e", 0.0235, 0.25, 0.124], ["Rh", "2e", 0.3564, 0.25, 0.885], ["Rh", "2e", 0.9543, 0.25, 0.6164], ["As", "2e", 0.7298, 0.25, 0.842], ["As", "2e", 0.7674, 0.25, 0.3187]], "relaxed_in": "r²SCAN", "starting_structure": "a calculated one from the Alexandria database"}, "ground_state": {"method": "r²SCAN", "program": "dft", "energy_above_hull_meV_per_atom": 91, "magnetic_order": "none"}, "notes_on_the_results": {"notes": ["By Löwdin's projections, As1's p orbital along the axis of Vzz holds 1.18 electrons, and the two across it 1.10 each on average; As2's p orbital along the axis of Vzz holds 1.16 electrons, and the two across it 1.08 each on average. These counts move charge from anions to cations, so they compare only between sites with like neighbours, and to about 0.03 electron. In our tests an imbalance of under 0.2 electron followed the gradient poorly.", "At Rh1, Rh2 and Rh3, a coarser mesh of k-points may change the gradient by up to a quarter, or by 0.04 × 10²¹ V/m² where it is small.", "Where the asymmetry is near 1, Vzz's sign and axis say little.", "The remaining notes are on the crystal's structure and ground state.", "Another structure of this formula, one from Alexandria in space group P-4m2, lies 38 meV per atom below the crystal."]}, "run_times": {"this_property": ["r²SCAN single point with electric field gradients, 2 runs (10 atoms): 27 s (1,056 k-points) and 48 s (2,240 k-points) on 16 vCPUs (Intel Xeon).", "r²SCAN single point (10 atoms, 528 k-points): 9 s on 16 vCPUs (AMD EPYC).", "Together these used 22 vCPU-minutes."]}}